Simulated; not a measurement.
{"formula": "LiGaBr4", "space_group": "P2_1/c", "property": "dielectric response", "method": {"name": "r²SCAN perturbation theory for the field, and r²SCAN+rVV10 finite displacements for the vibrations, at 0 K", "program": "dft", "known_error": "In our tests against measurements, in r²SCAN, electronic permittivities of main-group and closed-shell compounds were typically 4% too high (65 crystals), and static ones under 20 were 4% off (85, mostly measured at room temperature)."}, "notes": ["The indices and the reflectance, at normal incidence, hold well below the gap and above the vibrations, and the polarisability is by Clausius and Mossotti's relation. A single permittivity is a mean over directions, and the single index and the reflectance follow from the mean electronic permittivity. The principal indices are listed lowest first, and the birefringence is their spread.", "Tensors have x along a and y in the plane of a and b, and a Born tensor is that of the atom at its site's listed position, with a row for each direction of the field. An element's sites are numbered in the structure's order.", "The listed frequencies are harmonic, at Γ and transverse, with each degenerate set given once. Stability away from Γ wasn't calculated.", "The remaining notes are on the crystal's structure and ground state.", "The gap of a halide in r²SCAN+rVV10 is typically 25 to 35% too narrow, by our tests."], "values": {"static_permittivity": 6.01, "electronic_permittivity": 3.25, "ionic_permittivity": 2.76, "refractive_index": 1.8, "principal_refractive_indices": [1.769, 1.807, 1.829], "birefringence": 0.06, "reflectance_below_the_gap": 0.082, "electronic_polarisability_Å3_per_formula_unit": 17.1, "static_permittivity_tensor": [[6.49, 0, -0.16], [0, 5.05, 0], [-0.16, 0, 6.49]], "electronic_permittivity_tensor": [[3.33, 0, 0.03], [0, 3.13, 0], [0.03, 0, 3.28]], "born_charges_e": [{"site": "Li", "mean": 1.2, "tensor": [[1.31, 0, -0.09], [0.05, 1.02, 0], [0.13, 0.01, 1.28]]}, {"site": "Ga", "mean": 2.41, "tensor": [[2.59, 0.05, 0.11], [0.03, 2.2, 0.06], [-0.06, 0.04, 2.45]]}, {"site": "Br1", "mean": -1.0, "tensor": [[-1.16, -0.12, 0.32], [-0.16, -0.84, 0.42], [0.31, 0.39, -1.0]]}, {"site": "Br2", "mean": -0.91, "tensor": [[-0.81, 0.2, -0.04], [0.32, -1.16, 0.13], [-0.04, 0.08, -0.78]]}, {"site": "Br3", "mean": -0.83, "tensor": [[-0.52, 0.11, 0.05], [0.12, -0.73, -0.25], [-0.03, -0.22, -1.23]]}, {"site": "Br4", "mean": -0.88, "tensor": [[-1.42, -0.14, -0.35], [-0.11, -0.49, 0.03], [-0.32, 0.03, -0.72]]}], "infrared_active_frequencies_cm-1": [31, 35, 47, 50, 54, 56, 58, 64, 68, 80, 82, 92, 92, 95, 99, 101, 106, 106, 111, 163, 170, 202, 203, 210, 211, 240, 243, 263, 276, 282, 293, 298, 311], "permittivity_that_each_adds": [0.02, 0.03, 0.0, 0.04, 0.07, 0.02, 0.01, 0.0, 0.04, 0.0, 0.03, 0.01, 0.01, 0.0, 0.01, 0.01, 0.17, 0.0, 0.13, 0.22, 0.59, 0.38, 0.0, 0.28, 0.0, 0.27, 0.02, 0.11, 0.23, 0.0, 0.01, 0.05, 0.0], "other_optical_frequencies_cm-1": [28, 37, 41, 42, 49, 50, 52, 53, 56, 62, 67, 70, 80, 82, 84, 85, 95, 99, 107, 113, 114, 117, 155, 182, 202, 205, 210, 211, 227, 228, 261, 266, 289, 289, 306, 310], "highest_polar_longitudinal_frequency_cm-1": 313}, "structure": {"cell": {"a": 7.38, "b": 6.736, "c": 13.48, "beta": 92.85}, "sites": [["Li", "4e", 0.1482, 0.0088, 0.3733], ["Ga", "4e", 0.2984, 0.1772, 0.5998], ["Br", "4e", 0.0632, 0.1745, 0.187], ["Br", "4e", 0.1892, 0.6474, 0.067], ["Br", "4e", 0.3122, 0.1726, 0.945], ["Br", "4e", 0.4315, 0.6867, 0.8052]], "relaxed_in": "r²SCAN+rVV10", "starting_structure": "a calculated one from the Materials Project"}, "ground_state": {"method": "r²SCAN+rVV10", "program": "dft", "energy_above_hull_meV_per_atom": 0, "magnetic_order": "none"}, "notes_on_the_results": {"notes": ["Of the 2.76 that the ions add to the mean permittivity, 0.59 comes from the vibration at 170 cm⁻¹ (kinetic energy 79% Li and 18% Br), 0.38 from that at 202 cm⁻¹ (54% Br and 44% Li) and 0.28 from that at 210 cm⁻¹ (58% Br and 40% Li). The lowest vibration that adds 0.1 or more is at 106 cm⁻¹ (85% Br and 14% Ga), and adds 0.17. The polar vibrations' mean frequency, weighted by what each adds and taken over inverse squares, is 143 cm⁻¹. That leaves out those under 54 cm⁻¹, which together add only 0.10.", "The lowest optical vibration's kinetic energy is 92% Br, and the highest one's 61% Ga and 32% Br.", "The structure's symmetry forbids piezoelectricity."]}, "run_times": {"this_property": ["r²SCAN+rVV10 finite-difference Γ-point phonons with their ground state (24 atoms, 18 k-points): 3.1 min on 16 vCPUs (AMD EPYC).", "r²SCAN DFPT permittivity and Born charges with their ground state (24 atoms, 18 k-points, further k-points of its own for the field's response): 22 s on 16 vCPUs (AMD EPYC).", "Together these used 55 vCPU-minutes."]}}